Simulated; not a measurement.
{"formula": "MgZn7Ga12", "space_group": "R-3", "property": "Bader charges", "method": {"name": "r²SCAN, with Bader's analysis of the density", "program": "our DFT code", "known_error": "In our tests on over 100 crystals, our DFT code's and VASP's mean charges of an element differed by 0.01 e in the median, and by about 0.3 e at most, in perchlorates, where our DFT code's match a calculation with all the electrons."}, "notes": ["Sites are numbered by element in the order of the structure's list, and are given only where an element's atoms differ by 0.05 e or more.", "A Bader charge is not an oxidation state: in a salt it's usually smaller, and in an alloy it also counts how the atoms share the space.", "Our own script averages the atoms' charges, and gives any maximum of the density on a bond between two like atoms of a non-metal or metalloid to those atoms.", "Electrons between the atoms, as in an electride, count as an atom's unless the density has a maximum there."], "values": {"mean_charges_e": {"Mg": 1.55, "Zn": -0.03, "Ga": -0.11}, "charges_of_unlike_sites_e": {"Zn1": 0.06, "Zn2": -0.05, "Ga1": -0.18, "Ga2": -0.04}, "mean_basin_volumes_Å3": {"Mg": 6.2, "Zn": 15.7, "Ga": 19.4}}, "structure": {"cell": {"a": 11.093, "c": 9.801}, "sites": [["Mg", "3a", 0, 0, 0], ["Zn", "3b", 0, 0, 0.5], ["Zn", "18f", 0.0051, 0.1383, 0.7276], ["Ga", "18f", 0.0552, 0.7948, 0.9195], ["Ga", "18f", 0.0448, 0.5038, 0.1527]], "relaxed_in": "r²SCAN", "starting_structure": "a calculated one from the Alexandria database"}, "ground_state": {"method": "r²SCAN", "program": "our DFT code", "energy_above_hull_meV_per_atom": 109, "magnetic_order": "none"}, "run_times": {"this_property": ["Our DFT code, r²SCAN single point with Bader charges (20 atoms, 7×7×7 k-mesh): 38 s on 16 vCPUs (Intel Xeon)."]}}